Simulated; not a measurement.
{"formula": "MoSi2", "space_group": "I4/mmm", "property": "relaxed structure and ground state", "method": {"name": "revPBE+D3", "program": "dft", "in_general": "The crystal is relaxed with density functional theory in a plane-wave PAW code, using revPBE+D3, with spin. That is revPBE, a GGA functional, with the D3(BJ) correction for dispersion forces. DFT starts from a learned potential's guess (PET-MAD or PET-OMat) where that lies near the starting structure, and from the starting structure too where the guess goes far. A few collinear magnetic orders are tried wherever a moment survives, and the relaxation keeps the starting symmetry unless such an order lowers it. All this is at 0 K, for perfectly ordered crystals, without zero-point energy, spin–orbit coupling or a Hubbard U."}, "values": {"volume_Å3_per_atom": 12.84, "density_g_per_cm3": 6.56, "formation_energy_eV_per_atom": -0.736, "band_gap_eV": 0.0, "magnetic_order": "none"}, "structure": {"cell": {"a": 3.153, "c": 7.748}, "sites": [["Mo", "2a", 0, 0, 0], ["Si", "4e", 0, 0, 0.3343]], "relaxed_in": "revPBE+D3", "starting_structure": "a measured one from the Crystallography Open Database", "before_relaxation": {"space_group": "I4/mmm", "cell": {"a": 3.2, "c": 7.861}, "sites": [["Mo", "2a", 0, 0, 0], ["Si", "4e", 0, 0, 0.333]]}}, "measured": ["Measured at an unlisted temperature: a = 3.200 Å and c = 7.861 Å (Zeitschrift für Physikalische Chemie (Leipzig) 128, 39, 1927; COD 1010282). Cells that old were often given in kX units, and so may be 0.2% too short. The relaxed volume is 4.3% smaller. In the measured cell, the relaxed fractional coordinates put every atom within 0.01 Å of its measured place."], "notes_on_the_results": {"notes": ["Relaxed MoSi₂: space group I4/mmm, 3 atoms in the primitive cell, 12.84 Å³ per atom, 6.56 g/cm³", "Neighbours: Mo has 10 Si (8 at 2.57 and 2 at 2.59 Å) and 4 Mo at 3.15 Å. Si has 5 Si (1 at 2.57 and 4 at 2.58 Å) and 5 Mo (4 at 2.57 and 1 at 2.59 Å).", "Formation energy: −0.736 eV per atom, from bcc Mo (space group Im-3m) and Si (space group Fd-3m).", "Magnetism: no moments. No lower state came from starting with parallel spins.", "Band gap (revPBE+D3): none, so it is a metal. Its electrons could fill whole bands, but these overlap the next by at least 0.99 eV. The density of states at the Fermi level, averaged over about 0.1 eV, is 0.08 per eV per atom."]}, "run_times": {"this_calculation": ["revPBE+D3 single point, 4 runs (3 atoms): from 1 s (200 k-points, spin-polarised) to 3 s (864 k-points, spin-polarised, light settings) on 4 vCPUs, summing to 7 s.", "revPBE+D3 relaxation, 2 runs (3 atoms, 5 steps): 4 s (972 k-points) and 12 s (5,400 k-points) on 4 vCPUs (AMD EPYC).", "revPBE+D3 single point with band energies (3 atoms, 1,125 k-points, bands at 460 k-points): 2 s on 4 vCPUs (AMD EPYC).", "s-dftd3, D3 dispersion energies at several volumes (3 atoms): 2 s on 4 vCPUs (Intel Xeon).", "Together these used 1.8 vCPU-minutes."]}}